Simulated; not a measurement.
{"formula": "CsK5I6", "space_group": "C2/m", "property": "orbital make-up of the electronic states", "method": {"name": "r²SCAN+rVV10, with Löwdin's projections of the states", "program": "our DFT code", "known_error": "In our tests on 61 crystals, our DFT code and VASP agreed within 0.05 eV on a centre and 1 point on a share nine times in ten, but another choice of orbitals often changes a share by 10 to 60% of itself, and typically moves a centre by 0.1 eV, or by 0.3 for an early metal's d and 0.7 for a metal's p."}, "notes": ["Our DFT code projects the states on free atoms' orbitals, made orthogonal by Löwdin's method, and our own script averages over energy, so counts and shares are approximate.", "A shell's centre is the mean energy of the middle 80% of its filled states, over all its element's atoms, and its marks are the means around their 10% and 90% points. Its count includes its share of the bonds, so a formally empty shell has one too.", "Energies are from the valence-band top, and states are counted down to −17 eV. A shell may have gaps between its marks, so its centre is a mean and needn't be a level. Weight in a distant band can pull a mark far out, and the centre too.", "The shares of the highest filled and the lowest empty state are means over any states that are degenerate with them. Those within 0.3 eV can differ, since a flatter band nearby can outweigh that state.", "The empty d shell of Cs isn't projected on, so the other atoms' shares take in part of that weight.", "These states are calculated without spin–orbit coupling, which would split Cs 5p and I 5p.", "The remaining notes are on the crystal's structure and ground state.", "The gap of a halide in r²SCAN+rVV10 is typically 25 to 35% too narrow, by our tests.", "With spin–orbit coupling a gap in r²SCAN+rVV10 is usually too narrow, so it needn't be nearer the real one than the gap without."], "caution": "Some of these results are doubtful; see the notes after them.", "values": {"filled_shells": {"Cs 5p": {"electrons_per_atom": 6.0, "centre_eV": -6.81, "lower_mark_eV": -6.8, "upper_mark_eV": -6.8}, "K 3p": {"electrons_per_atom": 6.0, "centre_eV": -12.32, "lower_mark_eV": -12.4, "upper_mark_eV": -12.2}, "I 5p": {"electrons_per_atom": 5.7, "centre_eV": -0.55, "lower_mark_eV": -1.1, "upper_mark_eV": -0.2}}, "shares_within_0.3_eV_of_the_valence_band_top_percent": {"I 5p": 98, "the rest": 2}, "shares_within_0.3_eV_of_the_conduction_band_bottom_percent": {"I 5p": 2, "the rest": 98}, "shares_of_the_highest_filled_state_percent": {"I 5p": 99, "the rest": 1}, "shares_of_the_lowest_empty_state_percent": {"the rest": 100}}, "structure": {"cell": {"a": 8.737, "b": 15.12, "c": 8.725, "beta": 109.57}, "sites": [["Cs", "2a", 0, 0, 0], ["K", "2d", 0, 0.5, 0.5], ["K", "4g", 0, 0.332, 0], ["K", "4h", 0, 0.1619, 0.5], ["I", "4i", 0.2633, 0, 0.7426], ["I", "8j", 0.2385, 0.3255, 0.7406]], "relaxed_in": "r²SCAN+rVV10", "starting_structure": "a calculated one from the Alexandria database"}, "ground_state": {"method": "r²SCAN+rVV10", "program": "our DFT code", "energy_above_hull_meV_per_atom": 16, "magnetic_order": "none"}, "notes_on_the_results": {"notes": ["The highest energy at which Cs 5p holds most of the states is −6.78 eV, and the next band begins 5.45 eV above that. The highest energy at which K 3p holds most of the states is −12.23 eV, and the next band begins 1.40 eV above that.", "The rest of the states lies in shells that aren't named, such as most elements' outer s, or in no orbital, as between the atoms. At the conduction-band bottom it is so large that the named shells are a poor description. Most metals' empty p shells aren't projected on, so their neighbours' counts and shares take in part of that weight."]}, "run_times": {"this_property": ["Our DFT code, r²SCAN+rVV10 single point with density of states (12 atoms, 48 k-points, 448-point k-mesh for the density of states): 76 s on 16 vCPUs (Intel Xeon)."]}}